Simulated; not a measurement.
{"formula": "Ba2SrGa2", "space_group": "P-3m1", "property": "orbital make-up of the electronic states", "method": {"name": "r²SCAN, with Löwdin's projections of the states", "program": "our DFT code", "known_error": "In our tests on 61 crystals, our DFT code and VASP agreed within 0.05 eV on a centre and 1 point on a share nine times in ten, but another choice of orbitals often changes a share by 10 to 60% of itself, and typically moves a centre by 0.1 eV, or by 0.3 for an early metal's d and 0.7 for a metal's p."}, "notes": ["Our DFT code projects the states on free atoms' orbitals, made orthogonal by Löwdin's method, and our own script averages over energy, so counts and shares are approximate.", "A shell's centre is the mean energy of the middle 80% of its filled states, over all its element's atoms, and its marks are the means around their 10% and 90% points. Its count includes its share of the bonds, so a formally empty shell has one too.", "Energies are from the Fermi level, and states are counted down to −17 eV. A shell may have gaps between its marks, so its centre is a mean and needn't be a level. Weight in a distant band can pull a mark far out, and the centre too.", "Densities of states are of both spins, and are converged to about 5%, except beside narrow peaks and in dips. Those at the Fermi level are averaged over about 0.1 eV, so beside a steep edge they take in its tail.", "The rest of the states lies in shells that aren't named, such as most elements' outer s, or in no orbital, as between the atoms. Most metals' empty p shells aren't projected on, so their neighbours' counts and shares take in part of that weight.", "The empty d shells of Ba and Sr are projected on for the shares, and not for the counts.", "The d shells of Ba and Sr are wide enough to take in part of the neighbours' states, so their weight at the Fermi level can be too high.", "These states are calculated without spin–orbit coupling, which would split Ba 5p."], "caution": "The crystal's structure or ground state is in some doubt; see the notes after the results.", "structure": {"cell": {"a": 5.529, "c": 7.271}, "sites": [["Ba", "2d", "1/3", "2/3", 0.3302], ["Sr", "1a", 0, 0, 0], ["Ga", "2d", "1/3", "2/3", 0.8613]], "relaxed_in": "r²SCAN", "starting_structure": "a calculated one from the Alexandria database"}, "values": {"filled_shells": {"Ba 5p": {"electrons_per_atom": 6.0, "centre_eV": -14.35, "lower_mark_eV": -14.6, "upper_mark_eV": -14.2}, "Ga 4s": {"electrons_per_atom": 1.7, "centre_eV": -5.7, "lower_mark_eV": -6.5, "upper_mark_eV": -4.0}, "Ga 4p": {"electrons_per_atom": 2.9, "centre_eV": -1.14, "lower_mark_eV": -3.3, "upper_mark_eV": -0.4}}, "states_at_the_fermi_level_per_eV_per_atom": 0.27, "mean_states_per_eV_per_atom_in_ranges_from_the_fermi_level": {"−1.5 to 0 eV": 0.82, "−0.3 to 0 eV": 0.48, "0 to 0.3 eV": 0.73, "0 to 1.5 eV": 0.89}, "shares_at_the_fermi_level_percent": {"Ba 5d": 47, "Ga 4p": 33, "Sr 4d": 9, "Ga 4s": 4, "the rest": 8}, "states_at_the_fermi_level_per_eV_per_atom_of_its_element": {"Ba 5d": 0.31, "Sr 4d": 0.11, "Ga 4s": 0.025, "Ga 4p": 0.22}}, "ground_state": {"method": "r²SCAN", "program": "our DFT code", "energy_above_hull_meV_per_atom": 89, "magnetic_order": "antiferromagnetic", "kind_of_order_is_decided_in_this_method": false}, "notes_on_the_results": {"notes": ["Within 1.5 eV of the Fermi level the density of states, per eV and atom and averaged over about 0.1 eV, is highest (1.29) at +0.70 eV. It stays above half of that from +0.12 to +0.88 eV. Within 1.5 eV of the Fermi level it is lowest (0.21) at −0.05 eV.", "The remaining notes are on the crystal's structure and ground state.", "The magnetic order is undecided, since the lowest states are too close to rank with confidence. Only some starts reach its moments, and DFT often gives such a metal moments that the real one lacks, so this one's may not be real."]}, "run_times": {"this_property": ["Our DFT code, r²SCAN single point with density of states, 4 runs (5 atoms, 320 k-points, 1,764-point k-mesh for the density of states, spin-polarised): 72 s to 1.7 min each on 16 vCPUs (Intel Xeon), summing to 5.7 min.", "Of these, the runs added for the analysis of the shells (methods run: r²SCAN) used 45 vCPU-minutes.", "Of these, the runs added for the analysis of the Fermi level (methods run: r²SCAN) used 47 vCPU-minutes.", "A calculation may also rest on runs that weren't added for it."]}}